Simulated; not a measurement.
{"formula": "Sr7GeN6", "space_group": "Pbcn", "property": "self-trapping of a carrier as a small polaron", "of": {"carrier": "electron"}, "method": {"name": "r²SCAN supercell at one k-point, searched from several distortions in PBEsol, with the carrier's self-interaction avoided by taking its energy from an orbital of the distorted, neutral cell and its forces from a run with a twentieth of it", "program": "VASP 6.6.1, with our DFT code for the permittivities", "known_error": "In 34 cases in oxides and halides, of which only three were free holes, it agreed with measurement on whether a carrier traps itself."}, "notes": ["A starting distortion around a single atom was calculated for Sr, and for no other element. A lower state may have been missed, since the starting structures covered three of the four sites of Sr.", "Only a few of the crystal's bonds and sites were distorted, so a trap elsewhere isn't ruled out.", "The remaining notes are on the crystal's structure and ground state.", "The gap in r²SCAN is typically 20 to 30% too narrow, by our tests."], "values": {"trapping_energy_eV": 0.0}, "structure": {"cell": {"a": 11.555, "b": 6.565, "c": 13.832}, "sites": [["Sr", "4c", 0, 0.0624, 0.25], ["Sr", "8d", 0.0383, 0.2367, 0.5211], ["Sr", "8d", 0.205, 0.3914, 0.1228], ["Sr", "8d", 0.2253, 0.3555, 0.8741], ["Ge", "4c", 0, 0.5725, 0.25], ["N", "8d", 0.0448, 0.4043, 0.3559], ["N", "8d", 0.1264, 0.2572, 0.7091], ["N", "8d", 0.1661, 0.0945, 0.9975]], "relaxed_in": "r²SCAN", "starting_structure": "a measured one from the Crystallography Open Database"}, "ground_state": {"method": "r²SCAN", "program": "our DFT code", "energy_above_hull_meV_per_atom": 0, "magnetic_order": "none"}, "notes_on_the_results": {"notes": ["The supercell has 112 atoms, and its images lie 13.1 Å apart. In that cell, at one mean-value k-point, away from Γ, VASP relaxed four starting distortions with PBEsol, in which none bound the electron, and then the likeliest of them with r²SCAN. In r²SCAN, at that k-point, the undistorted cell's lowest empty orbital is 53% on Sr, 42% on N and 6% on Ge, counting only what lies within spheres about the atoms, which would miss much of it if it is s-like.", "No self-trapped electron was found. From the likeliest starting structure it spread too far to count as localised in both functionals, even when the forces that it exerts on the atoms were artificially increased. So the trapping energy is given as 0. A large polaron, wider than the cell, isn't ruled out."]}, "run_times": {"this_property": ["Our DFT code, r²SCAN single point (56 atoms, 8 k-points): 30 s on 4 vCPUs (AMD EPYC).", "Our DFT code, r²SCAN DFPT Γ-point phonons, permittivity and Born charges with their ground state (56 atoms, 16 k-points, further k-points of its own for the field's response): 6.5 min on 16 vCPUs (AMD EPYC)."]}}